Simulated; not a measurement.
{"formula": "Sr3Pd4Ga4", "space_group": "I-43m", "property": "electric field gradients and quadrupole couplings", "method": {"name": "r²SCAN", "program": "our DFT code", "known_error": "In our tests on 74 crystals, 83 quadrupole couplings of various elements lay typically 10% from the measured ones, and within 25% four times in five, though small ones can be far off."}, "notes": ["The gradients are for atoms at rest. Vzz is the tensor's principal value of largest size. A coupling is the size of eQVzz/h, for the isotope's tabulated quadrupole moment Q (Stone, IAEA, INDC(NDS)-0833, 2021).", "The gradient at Pd is what is left of large parts that cancel. In our repeats of gradients over 0.3 × 10²¹ V/m² that passed our other checks, our DFT code's and VASP's sizes differed by over a quarter at 3 of 36 sites of Pd and 12 of 55 of Pt."], "caution": "Some of these results are doubtful; see the notes after them.", "values": {"sites": {"Sr": {"Vzz_1e21_V_per_m2": -13.5, "asymmetry": 0.0, "isotope": "87Sr", "quadrupole_coupling_size_MHz": 99.2, "highest_NQR_line_MHz": 16.5}, "Pd": {"Vzz_1e21_V_per_m2": -1.43, "asymmetry": 0.0, "isotope": "105Pd", "quadrupole_coupling_size_MHz": 22.9, "highest_NQR_line_MHz": 6.86}, "Ga": {"Vzz_1e21_V_per_m2": -8.29, "asymmetry": 0.0, "Vzz_axis": "along ⟨111⟩ (towards a neighbouring Pd)", "isotope": "69Ga", "quadrupole_coupling_size_MHz": 34.3, "highest_NQR_line_MHz": 17.1}}}, "structure": {"cell": {"a": 7.861}, "sites": [["Sr", "6b", 0, 0.5, 0.5], ["Pd", "8c", 0.1332, 0.1332, 0.1332], ["Ga", "8c", 0.3128, 0.3128, 0.3128]], "relaxed_in": "r²SCAN", "starting_structure": "a calculated one from the Alexandria database"}, "ground_state": {"method": "r²SCAN", "program": "our DFT code", "energy_above_hull_meV_per_atom": 15, "magnetic_order": "none"}, "notes_on_the_results": {"notes": ["Among the atoms of Ga, Vzz lies along 4 different directions.", "By Löwdin's projections, Ga's p orbital along the axis of Vzz holds 0.80 electrons, and the two across it 0.71 each on average. These counts move charge from anions to cations, so they compare only between sites with like neighbours, and to about 0.03 electron. In our tests an imbalance of under 0.2 electron followed the gradient poorly.", "At Sr and Pd, a coarser mesh of k-points may change the gradient by up to a quarter, or by 0.04 × 10²¹ V/m² where it is small."]}, "run_times": {"this_property": ["Our DFT code, r²SCAN single point with electric field gradients, 2 runs (11 atoms): 17 s (8×8×8 k-mesh) and 30 s (10×10×10 k-mesh) on 4 vCPUs (AMD EPYC).", "Our DFT code, r²SCAN single point (11 atoms, 8×8×8 k-mesh): 24 s on 4 vCPUs (AMD EPYC).", "Together these used 4.7 vCPU-minutes."]}}